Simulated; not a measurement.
{"material": "AlN with Ca on 12.5% of the cation sites and Ge on 12.5% of the cation sites, stress-free", "series": ["AlN with 6 Ca on cation sites and 6 X on cation sites, in a cell of 48 formula units, stress-free: the element X changes", "AlN with 6 X on cation sites and 6 Ge on cation sites, in a cell of 48 formula units, stress-free: the element X changes", "AlN with n Ca on cation sites and n Ge on cation sites, in a cell of 48 formula units, stress-free: the number n changes"], "method": "Plane-wave PAW DFT in our DFT code, with static nuclei, in a neutral periodic cell of 48 formula units, Al36Ca6Ge6N48. Structures were searched with the learned potential PET-MAD, which also proposed the steps, and relaxed on r²SCAN+rVV10's forces at the k-point (¼, ¼, ¼). Values in r²SCAN, PBEsol and LDA are each relaxed again in that functional, on its own lattice, and HSE06's are single points on the r²SCAN+rVV10 structures. Energies, gaps and charges are taken on four k-points that include Γ, after a search for lower electronic states, which also tries spin in the main method, and in the others if the gap is narrow. A gap is between the last filled and the first empty level there, a defect's included. The smooth cutoff is centred at 570 eV, or 510 eV in HSE06. The cell's size and c/a are free, and it keeps its hexagonal shape. The cations are in one fixed quasi-random arrangement. Coordinations are Hoppe's effective ones, with their weighted bond lengths. The dopants' and vacancies' sites aren't searched again in the reversed state, so it can differ in energy. Uniform reversal is a climbing elastic band on which the columns of atoms along c are held in step. The atoms are otherwise free. A barrier is its top over the starting state. That top wasn't tested for a second unstable direction, so a lower way may lie beside it. The polarisation is half the charge that a reversal moves along c, by Berry phases. Those phases, and the images' and the reversed state's energies, are at (¼, ¼, ¼). The steepest slope is the field along c at which the band's own path would run downhill throughout. Nothing is relaxed in a field, so it only estimates the intrinsic coercive field. Real films switch by nuclei and moving walls, at lower fields. The free path holds no atoms, and its barrier depends on the cell's size. It was searched with PET-MAD, on which its way between the saddles rests. The other methods have only the saddle that is highest in the main one.", "known_errors": ["The checks against measurements give mean differences, for r²SCAN+rVV10 unless another method is named. Our marks were set beforehand. A value's is in brackets, and changes between compositions or stresses have to be within 50% of their size, with 80% going the right way.", "The polarisation, against the remanent one of AlScN, AlBN, AlYN, AlGdN, GaScN and ZnMgO films: 7% off on 15 values (mark 10%); the changes are 37% off; 6 of 6 go the right way. This met our marks.", "The steepest slope of a uniform reversal's energy against its polarisation, in stress-free cells, against alloy films' coercive fields: 4.0 times as large on 9 values (mark 50%). This missed our marks. In clamped AlScN it's 6 times. Films switch by nuclei and moving walls.", "That slope's relative changes, against those of coercive fields: the changes are 39% off; 12 of 14 go the right way. This met our marks.", "Barriers have no measured values. Other dopants weren't checked, nor the effects of vacancies.", "VASP's r²SCAN+rVV10 differs by 1% on 6 barriers (of 228 meV per formula unit on average).", "In undoped crystals, on 24 barriers (of 409 meV per formula unit on average), the differences from the RPA are 3% for r²SCAN+rVV10, 4% for r²SCAN, 8% for PBEsol, 4% for LDA and 2% for HSE06.", "The free path is searched twice, the second time harder, and the lower sound one is kept. ", "Our DFT code warns that the Berry phases' mesh is coarse, but 2×2×4 k-points changed 7 polarisations by 0.2% at most.", "Another quasi-random arrangement of the dopants changed 12 uniform barriers by 4% on average, and 19 meV per formula unit at most."], "starting_state": {"r²SCAN+rVV10": {"a_A": 3.189, "c_A": 5.091, "c_over_a": 1.596, "mean_u": 0.3826, "least_and_most_buckling_of_a_column_A": [0.21, 0.73], "volume_per_cation_site_A3": 22.42, "by_element": {"Al": {"coordination": 3.9, "bond_A": 1.896, "bader_charge_e": 2.49}, "Ge": {"coordination": 3.9, "bond_A": 1.884, "bader_charge_e": 2.04}, "Ca": {"coordination": 4.0, "bond_A": 2.242, "bader_charge_e": 1.42}, "N": {"coordination": 3.6, "bond_A": 1.901, "bader_charge_e": -2.3}}}, "gap_eV": {"r²SCAN+rVV10": 2.21, "HSE06": 3.06}}, "uniform_reversal": {"by the layered hexagonal structure": {"motion": "Each buckled layer flattens, and buckles the other way.", "barrier_meV_per_formula_unit": {"r²SCAN+rVV10": 270.9, "r²SCAN": 281.8, "PBEsol": 227.6, "LDA": 224.9, "HSE06": 272.2}, "polarisation_uC_per_cm2": {"r²SCAN+rVV10": 128.3, "r²SCAN": 128.0, "PBEsol": 127.3, "LDA": 129.4}, "steepest_slope_as_a_field_there_and_back_MV_per_cm": {"r²SCAN+rVV10": [34.4, 32.7], "r²SCAN": [35.7, 34.0], "PBEsol": [29.6, 27.7], "LDA": [29.8, 28.4]}, "reversed_state's_energy_meV_per_formula_unit": {"r²SCAN+rVV10": -7.8, "r²SCAN": -7.3, "PBEsol": -6.9, "LDA": -7.6}, "r²SCAN+rVV10": {"anions'_mean_travel_against_the_cations_A": 1.195, "effective_charge_of_an_anion_over_that_travel_e": -3.0, "images": {"charge_switched_uC_per_cm2": [0.0, 6.4, 16.1, 30.4, 51.6, 81.6, 117.3, 165.1, 200.2, 224.2, 240.1, 250.1, 256.6], "energy_meV_per_formula_unit": [0.0, 16.7, 62.4, 128.4, 201.3, 255.7, 271.1, 254.5, 198.6, 121.7, 52.4, 8.1, -7.8], "largest_force_left_eV_per_A": 0.03}}, "top": {"r²SCAN+rVV10": {"a_A": 3.373, "c_A": 4.294, "c_over_a": 1.273, "mean_u": 0.4909, "least_and_most_buckling_of_a_column_A": [0.02, 0.05], "volume_per_cation_site_A3": 21.16, "by_element": {"Al": {"coordination": 4.3, "bond_A": 1.951, "bader_charge_e": 2.51}, "Ge": {"coordination": 4.4, "bond_A": 1.937, "bader_charge_e": 2.08}, "Ca": {"coordination": 4.8, "bond_A": 2.233, "bader_charge_e": 1.4}, "N": {"coordination": 4.1, "bond_A": 1.962, "bader_charge_e": -2.32}}}, "gap_eV": {"r²SCAN+rVV10": 2.07, "HSE06": 2.97}}}}, "lowest_free_path_found": {"search": "PET-MAD relaxed 10 paths, towards 1 reversed state. The one that was kept, by its r²SCAN+rVV10 top, began as the route by the layered hexagonal structure, taken by single columns. It has 22 high summits in PET-MAD, of which r²SCAN+rVV10 refined 1.", "barrier_meV_per_formula_unit": {"r²SCAN+rVV10": 66.5, "r²SCAN": 63.3, "PBEsol": 64.9, "LDA": 67.8, "HSE06": 63.5}, "r²SCAN+rVV10": {"barrier_eV_per_cell": 3.19, "barrier_over_the_lowest_uniform_one": 0.25, "columns_at_the_top": {"under a fifth of the way": 11, "on their way": 1, "over four fifths of the way": 12}}, "top": {"r²SCAN+rVV10": {"a_A": 3.189, "c_A": 5.175, "c_over_a": 1.623, "mean_u": 0.505, "least_and_most_buckling_of_a_column_A": [-0.76, 0.73], "volume_per_cation_site_A3": 22.79, "by_element": {"Al": {"coordination": 3.9, "bond_A": 1.893, "bader_charge_e": 2.49}, "Ge": {"coordination": 3.8, "bond_A": 1.873, "bader_charge_e": 2.04}, "Ca": {"coordination": 3.9, "bond_A": 2.241, "bader_charge_e": 1.43}, "N": {"coordination": 3.6, "bond_A": 1.897, "bader_charge_e": -2.3}}}, "gap_eV": {"r²SCAN+rVV10": 2.55, "HSE06": 3.38}}}, "changes": {"from": "AlN, stress-free", "the barrier to uniform reversal by the layered hexagonal structure, in meV per formula unit": {"r²SCAN+rVV10": 44.7, "r²SCAN": 47.0, "PBEsol": 33.1, "LDA": 30.8, "HSE06": 48.6, "methods_agree_on_the_sign": "yes"}, "the barrier on the lowest free path found, in meV per formula unit": {"r²SCAN+rVV10": -28.5, "r²SCAN": -28.1, "PBEsol": -27.6, "LDA": -28.2, "HSE06": -28.5, "methods_agree_on_the_sign": "yes"}, "the polarisation that reverses by the layered hexagonal structure, in μC/cm²": {"r²SCAN+rVV10": -6.7, "r²SCAN": -6.7, "PBEsol": -6.5, "LDA": -6.6, "methods_agree_on_the_sign": "yes"}}, "r²SCAN+rVV10_structure_at_the_top_by_the_layered_hexagonal_structure": {"cell_A": [[10.119, 0.0, 0.0], [0.0, 11.685, 0.0], [0.0, 0.0, 8.589]], "fractional_positions": {"Al": "0.9990 0.9973 0.9778; 0.1585 0.2571 0.9759; 0.9992 0.1668 0.2221; 0.1606 0.4158 0.2172; 0.9981 0.0001 0.4676; 0.1603 0.2555 0.4703; 0.9949 0.1663 0.7232; 0.1496 0.4156 0.7288; 0.9970 0.5005 0.9704; 0.9950 0.6625 0.2280; 0.1662 0.9191 0.2294; 0.9969 0.5012 0.4760; 0.1515 0.7490 0.4744; 0.9880 0.6631 0.7180; 0.1576 0.9110 0.7167; 0.3317 0.1760 0.2266; 0.4976 0.4202 0.2234; 0.4996 0.2556 0.4740; 0.3224 0.4990 0.9618; 0.5107 0.7393 0.9733; 0.5069 0.9159 0.2185; 0.5164 0.7442 0.4736; 0.5135 0.9040 0.7293; 0.8342 0.2535 0.9681; 0.6663 0.1725 0.2341; 0.6738 0.9959 0.4689; 0.8353 0.2475 0.4768; 0.6711 0.1660 0.7106; 0.8393 0.4131 0.7213; 0.6757 0.4984 0.9648; 0.8376 0.7515 0.9722; 0.8359 0.9205 0.2232; 0.6745 0.5010 0.4825; 0.8356 0.7539 0.4732; 0.6850 0.6663 0.7247; 0.8396 0.9169 0.7219", "Ge": "0.1538 0.7483 0.9708; 0.5011 0.2632 0.9695; 0.3299 0.6588 0.2228; 0.3238 0.4998 0.4885; 0.8365 0.4131 0.2249; 0.6751 0.6602 0.2222", "Ca": "0.3355 0.9993 0.9698; 0.3426 0.9984 0.4745; 0.3255 0.1584 0.7215; 0.5013 0.4248 0.7213; 0.3303 0.6882 0.7228; 0.6736 0.0085 0.9731", "N": "0.9990 0.0037 0.2189; 0.1548 0.2553 0.2157; 0.9978 0.1667 0.4644; 0.1606 0.4229 0.4608; 0.0021 0.0045 0.7169; 0.1392 0.2610 0.7202; 0.9950 0.1649 0.9719; 0.1573 0.4218 0.9748; 0.9930 0.4983 0.2199; 0.1639 0.7406 0.2164; 0.9933 0.6619 0.4623; 0.1443 0.9044 0.4577; 0.9938 0.5016 0.7171; 0.1308 0.7549 0.7191; 0.9958 0.6611 0.9752; 0.1465 0.9024 0.9794; 0.3332 0.0017 0.2205; 0.5067 0.2584 0.2232; 0.3292 0.1964 0.4508; 0.4985 0.4310 0.4527; 0.3361 0.9470 0.7193; 0.5167 0.2430 0.7118; 0.3342 0.1995 0.9898; 0.4999 0.4299 0.9865; 0.3252 0.4975 0.2179; 0.5039 0.7262 0.2200; 0.3283 0.6646 0.4528; 0.5295 0.8970 0.4478; 0.3021 0.4968 0.7200; 0.5342 0.7460 0.7174; 0.3265 0.6649 0.9859; 0.5117 0.8905 0.9877; 0.6764 0.0085 0.2342; 0.8351 0.2547 0.2194; 0.6693 0.1719 0.4655; 0.8357 0.4140 0.4660; 0.6728 0.0001 0.7002; 0.8343 0.2506 0.7166; 0.6644 0.1967 0.9701; 0.8384 0.4165 0.9708; 0.6766 0.4961 0.2178; 0.8326 0.7492 0.2197; 0.6787 0.6606 0.4582; 0.8397 0.9144 0.4670; 0.6955 0.5095 0.7186; 0.8362 0.7515 0.7164; 0.6785 0.6597 0.9795; 0.8529 0.9055 0.9679"}}, "run_times": ["one route's r²SCAN+rVV10 relaxations and elastic bands in our DFT code, with starts and steps from PET-MAD (96 atoms): 2,179 s on 8 vCPUs (Intel Xeon).", "a search for paths with PET-MAD, and its r²SCAN+rVV10 saddles in our DFT code, 2 runs (96 atoms): 2,337 to 5,114 s each on 16 vCPUs (AMD EPYC, Intel Xeon).", "r²SCAN+rVV10 single points in our DFT code, with a search for lower electronic states and Bader charges (96 atoms): 435 s on 8 vCPUs (AMD EPYC).", "the phases, bands and saddle relaxed again in r²SCAN, in our DFT code, with steps from PET-MAD (96 atoms): 428 s on 8 vCPUs (AMD EPYC).", "r²SCAN single points in our DFT code, with a search for lower electronic states (96 atoms): 190 s on 8 vCPUs (Intel Xeon).", "the phases, bands and saddle relaxed again in PBEsol, in our DFT code, with steps from PET-MAD (96 atoms): 442 s on 8 vCPUs (AMD EPYC).", "PBEsol single points in our DFT code, with a search for lower electronic states (96 atoms): 142 s on 8 vCPUs (Intel Xeon).", "the phases, bands and saddle relaxed again in LDA, in our DFT code, with steps from PET-MAD (96 atoms): 417 s on 8 vCPUs (AMD EPYC).", "LDA single points in our DFT code, with a search for lower electronic states (96 atoms): 114 s on 8 vCPUs (Intel Xeon).", "HSE06 single points in our DFT code, with a search for lower electronic states (96 atoms): 34 s on one H100.", "r²SCAN+rVV10 single points in our DFT code, with a search for lower electronic states and Berry phases (96 atoms): 203 s on 8 vCPUs (Intel Xeon).", "r²SCAN single points in our DFT code, with a search for lower electronic states and Berry phases (96 atoms): 215 s on 8 vCPUs (Intel Xeon).", "PBEsol single points in our DFT code, with a search for lower electronic states and Berry phases (96 atoms): 133 s on 8 vCPUs (AMD EPYC).", "LDA single points in our DFT code, with a search for lower electronic states and Berry phases (96 atoms): 134 s on 8 vCPUs (Intel Xeon)."]}